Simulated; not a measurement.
{"formula": "ZrPdCu4", "space_group": "F-43m", "property": "optical response and colour of a metal", "method": {"name": "r²SCAN", "program": "dft", "known_error": "In our tests on 21 metals, its reflectance near 633 nm missed the measured one by 4 percentage points in the median, but by 19 to 28 in copper, TiN and AuAl₂, and in an earlier test by 38 in VN."}, "notes": ["The spectrum is that of independent particles, without local fields or spin–orbit coupling. The free electrons' damping isn't calculated, but taken as 0.1 eV. The transitions between bands are smeared by 0.1 eV, and their lifetimes, which would smooth peaks and dips, are left out.", "A reflectance is a flat surface's at normal incidence, and the colour is that of its mirror reflection in daylight. They and ε are means over polarisations. The film is free-standing and has that mean ε, and the sunlight is AM1.5G. The sphere is far smaller than the wavelength, and a value for a range is a mean over photon energy. The dip is the lowest clear local minimum from 390 to 750 nm, and its place is only rough.", "r²SCAN puts the filled d bands of Cu too high, so any transitions from them begin too low, in a true metal by some tenths of an eV.", "The lowest plasmon is taken as the first energy at which ε₁ rises through zero with an ε₂ under 2, or under 5 if that zero is sharp. The strongest peak of energy loss can lie far higher. Over 8 eV ε₁ often grazes zero, so the plasmon can be many eV wide, and another zero could have counted. Its energy hasn't been tested against measurement."], "values": {"unscreened_plasma_energy_of_free_electrons_eV": 2.98, "lowest_plasmon_eV": 9.53, "interband_onset_eV": null, "reflectance_percent": {"450 nm": 49, "550 nm": 53, "633 nm": 59, "650 nm": 58}, "permittivity_at_633_nm": {"ε1": -0.11, "ε2": 29}, "dip_in_reflectance": {"wavelength_nm": 450, "reflectance_percent": 49}, "interband_ε2": {"0.5 eV": 103, "0.75 eV": 61, "1 eV": 43, "1.25 eV": 19, "1.5 eV": 10, "2 eV": 26, "3 eV": 12, "5 eV": 7.6}, "plasmonic_quality_−ε1/ε2_at_633_nm": 0.0, "colour_CIELAB": {"L*": 79, "a*": 0, "b*": 3, "C*": 3}, "sunlight_absorbed_by_an_opaque_piece_percent": 41, "daylight_through_a_10_nm_film_percent": 20, "absorption_of_a_small_sphere_in_water_um2_per_um3": {"400 to 700 nm": 15, "700 to 1350 nm": 6.6}, "mean_interband_ε2_from_800_to_2500_nm": 42}, "structure": {"cell": {"a": 6.862}, "sites": [["Zr", "4a", 0, 0, 0], ["Pd", "4c", 0.25, 0.25, 0.25], ["Cu", "16e", 0.6243, 0.6243, 0.6243]], "relaxed_in": "r²SCAN", "starting_structure": "a calculated one from the Open Quantum Materials Database"}, "ground_state": {"method": "r²SCAN", "program": "dft", "energy_above_hull_meV_per_atom": 0, "magnetic_order": "none"}, "notes_on_the_results": {"notes": ["The mean ε₁ first rises through zero at 1.52 eV, but with an ε₂ of 10 that is too damped to count as a plasmon. The lowest zero that is sharp, or has little loss, is the plasmon at 9.53 eV.", "Up to 8 eV, the mean ε₂ of the transitions between bands has local peaks of 31 at 1.9 eV and 15 at 3.7 eV. It is already over 1 at 0.3 eV, the lowest energy that is looked at, so no onset is given. A clear window, in which it stays under 1 just above the plasmon, is looked for only where the plasmon lies under 5 eV.", "Between 0.5 and 5 eV, a small sphere of it in water absorbs with its most prominent peak at 1.49 eV, where its cross-section for each volume is 15 μm² per μm³ and ε is −2.1 + 11i. By 5 eV that cross-section has risen further, to 70. The sphere's plasmon needs ε₁ near −3.5 and a small ε₂."]}, "run_times": {"this_property": ["r²SCAN single point with independent-particle optics (6 atoms, 9×9×9 k-mesh, 36 empty bands): 15 min on 4 vCPUs (AMD EPYC)."]}}